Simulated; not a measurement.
{"formula": "RhIr5", "space_group": "Cmmm", "property": "orbital make-up of the electronic states", "method": {"name": "r²SCAN, with Löwdin's projections of the states", "program": "our DFT code", "known_error": "In our tests on 61 crystals, our DFT code and VASP agreed within 0.05 eV on a centre and 1 point on a share nine times in ten, but another choice of orbitals often changes a share by 10 to 60% of itself, and typically moves a centre by 0.1 eV, or by 0.3 for an early metal's d and 0.7 for a metal's p."}, "notes": ["Our DFT code projects the states on free atoms' orbitals, made orthogonal by Löwdin's method, and our own script averages over energy, so counts and shares are approximate.", "A shell's centre is the mean energy of the middle 80% of its filled states, over all its element's atoms, and its marks are the means around their 10% and 90% points. Its count includes its share of the bonds, so a formally empty shell has one too.", "Energies are from the Fermi level, and states are counted down to −12 eV. A shell may have gaps between its marks, so its centre is a mean and needn't be a level. Weight in a distant band can pull a mark far out, and the centre too.", "Densities of states are of both spins, and are converged to about 5%, except beside narrow peaks and in dips. Those at the Fermi level are averaged over about 0.1 eV, so beside a steep edge they take in its tail.", "The rest of the states lies in shells that aren't named, such as most elements' outer s, or in no orbital, as between the atoms. Most metals' empty p shells aren't projected on, so their neighbours' counts and shares take in part of that weight.", "These states are calculated without spin–orbit coupling, which would split Ir 5d."], "structure": {"cell": {"a": 3.836, "b": 11.511, "c": 3.836}, "sites": [["Rh", "2a", 0, 0, 0], ["Ir", "2c", 0.5, 0, 0.5], ["Ir", "4i", 0, 0.3317, 0], ["Ir", "4j", 0, 0.1666, 0.5]], "relaxed_in": "r²SCAN", "starting_structure": "a calculated one from the Alexandria database"}, "values": {"filled_shells": {"Rh 4d": {"electrons_per_atom": 8.2, "centre_eV": -3.45, "lower_mark_eV": -6.5, "upper_mark_eV": -0.9}, "Ir 5d": {"electrons_per_atom": 7.8, "centre_eV": -3.95, "lower_mark_eV": -6.9, "upper_mark_eV": -1.0}}, "states_at_the_fermi_level_per_eV_per_atom": 0.89, "mean_states_per_eV_per_atom_in_ranges_from_the_fermi_level": {"−1.5 to 0 eV": 0.91, "−0.3 to 0 eV": 0.85, "0 to 0.3 eV": 0.98, "0 to 1.5 eV": 1.08}, "shares_at_the_fermi_level_percent": {"Ir 5d": 79, "Rh 4d": 16, "the rest": 5}, "states_at_the_fermi_level_per_eV_per_atom_of_its_element": {"Rh 4d": 0.84, "Ir 5d": 0.85}}, "ground_state": {"method": "r²SCAN", "program": "our DFT code", "energy_above_hull_meV_per_atom": 1, "magnetic_order": "none"}, "notes_on_the_results": {"notes": ["Within 1.5 eV of the Fermi level the density of states, per eV and atom and averaged over about 0.1 eV, is highest (1.57) at +0.70 eV. Within 1.5 eV of the Fermi level it is lowest (0.42) at the upper end of that range."]}, "run_times": {"this_property": ["Our DFT code, r²SCAN single point with density of states (6 atoms, 900 k-points, 5,508-point k-mesh for the density of states): 22 s on 16 vCPUs (AMD EPYC)."]}}